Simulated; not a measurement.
{"formula": "Ba4Ga(CN2)N3", "space_group": "P2_1/c", "property": "electric field gradients and quadrupole couplings", "method": {"name": "r²SCAN", "program": "dft", "known_error": "In our tests on 74 crystals, 83 quadrupole couplings of various elements lay typically 10% from the measured ones, and within 25% four times in five, though small ones can be far off."}, "notes": ["The gradients are for atoms at rest. Vzz is the tensor's principal value of largest size. A coupling is the size of eQVzz/h, for the isotope's tabulated quadrupole moment Q (Stone, IAEA, INDC(NDS)-0833, 2021). A site's number counts its element's sites in the structure's order.", "The remaining notes are on the crystal's structure and ground state.", "The gap in r²SCAN is typically 20 to 30% too narrow, by our tests."], "caution": "Some of these results are doubtful; see the notes after them.", "values": {"sites": {"Ba1": {"Vzz_1e21_V_per_m2": 18.9, "asymmetry": 0.12, "isotope": "137Ba", "quadrupole_coupling_size_MHz": 108, "highest_NQR_line_MHz": 53.9}, "Ba2": {"Vzz_1e21_V_per_m2": -9.75, "asymmetry": 0.68, "isotope": "137Ba", "quadrupole_coupling_size_MHz": 55.6, "highest_NQR_line_MHz": 29.9}, "Ba3": {"Vzz_1e21_V_per_m2": 6.6, "asymmetry": 0.7, "isotope": "137Ba", "quadrupole_coupling_size_MHz": 37.6, "highest_NQR_line_MHz": 20.3}, "Ba4": {"Vzz_1e21_V_per_m2": -9.44, "asymmetry": 0.75, "isotope": "137Ba", "quadrupole_coupling_size_MHz": 53.9, "highest_NQR_line_MHz": 29.4}, "Ga": {"Vzz_1e21_V_per_m2": 20.7, "asymmetry": 0.14, "Vzz_axis": "at 87° to its shortest bond (to N)", "isotope": "69Ga", "quadrupole_coupling_size_MHz": 85.6, "highest_NQR_line_MHz": 42.9}, "C": {"Vzz_1e21_V_per_m2": -3.82, "asymmetry": 0.03}, "N1": {"Vzz_1e21_V_per_m2": -3.37, "asymmetry": 0.85, "isotope": "14N", "quadrupole_coupling_size_MHz": 1.66, "highest_NQR_line_MHz": 1.6}, "N2": {"Vzz_1e21_V_per_m2": -2.24, "asymmetry": 0.77, "isotope": "14N", "quadrupole_coupling_size_MHz": 1.11, "highest_NQR_line_MHz": 1.04}, "N3": {"Vzz_1e21_V_per_m2": -3.02, "asymmetry": 0.12, "isotope": "14N", "quadrupole_coupling_size_MHz": 1.49, "highest_NQR_line_MHz": 1.16}, "N4": {"Vzz_1e21_V_per_m2": 1.38, "asymmetry": 0.38, "isotope": "14N", "quadrupole_coupling_size_MHz": 0.682, "highest_NQR_line_MHz": 0.576}, "N5": {"Vzz_1e21_V_per_m2": -0.79, "asymmetry": 0.55, "isotope": "14N", "quadrupole_coupling_size_MHz": 0.389, "highest_NQR_line_MHz": 0.345}}}, "structure": {"cell": {"a": 14.067, "b": 7.936, "c": 7.853, "beta": 98.07}, "sites": [["Ba", "4e", 0.0362, 0.2512, 0.4946], ["Ba", "4e", 0.172, 0.5539, 0.782], ["Ba", "4e", 0.3308, 0.1645, 0.6602], ["Ba", "4e", 0.3595, 0.6781, 0.5155], ["Ga", "4e", 0.1493, 0.5209, 0.29], ["C", "4e", 0.4495, 0.0477, 0.298], ["N", "4e", 0.0143, 0.5202, 0.2675], ["N", "4e", 0.2209, 0.6474, 0.1454], ["N", "4e", 0.2231, 0.1317, 0.9455], ["N", "4e", 0.3765, 0.5017, 0.8534], ["N", "4e", 0.4836, 0.6015, 0.2712]], "relaxed_in": "r²SCAN", "starting_structure": "a guess, made by putting other elements into another crystal's structure, and relaxing or resizing it with learned potentials"}, "ground_state": {"method": "r²SCAN", "program": "dft", "energy_above_hull_meV_per_atom": 0, "magnetic_order": "none"}, "notes_on_the_results": {"notes": ["Among the atoms of Ga, Vzz lies along 2 different directions.", "By Löwdin's projections, Ga's p orbital along the axis of Vzz holds 0.53 electrons, and the two across it 0.58 each on average. These counts move charge from anions to cations, so they compare only between sites with like neighbours, and to about 0.03 electron. In our tests an imbalance of under 0.2 electron followed the gradient poorly.", "Where the asymmetry is near 1, Vzz's sign and axis say little."]}, "run_times": {"this_property": ["r²SCAN single point with electric field gradients (44 atoms, 48 k-points): 29 s on 16 vCPUs (AMD EPYC).", "r²SCAN single point (44 atoms, 48 k-points): 57 s on 16 vCPUs (AMD EPYC).", "Together these used 23 vCPU-minutes."]}}